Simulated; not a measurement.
{"formula": "Mn4FeGa", "space_group": "C2/m", "property": "relaxed structure and formation energy", "method": {"name": "r²SCAN", "program": "dft", "known_error": "On magnetic metals in our tests, it missed measured formation enthalpies by 0.08 eV per atom and volumes by 2% on average. Its competing phases and elements may have used one too. Put on one zero, their energies agreed within 0.13 meV per atom in nine of ten, but about one magnetic run in fifty ended in another state."}, "notes": ["A learned potential took the relaxation's first steps, and DFT finished it. No distortion of lower symmetry was looked for, except any that an order of spins or orbitals brings, so the crystal may be unstable against one.", "The hull is built from a list of measured and predicted phases of these elements, in the same method. Most of those were relaxed by a learned potential and then loosely by DFT, which in a few left the potential's cell as it was.", "In our tests the cohesive energies of 22 transition metals missed by 0.4 eV per atom on average, and a compound carries its elements' errors in proportion.", "The states at the Fermi level are averaged over about 0.1 eV.", "A label such as Mn1 counts that element's sites, in the structure's order.", "The formation energy is relative to antiferromagnetic δ-Mn (lower in r²SCAN than its usual form), ferromagnetic bcc Fe and α-Ga.", "Our list of phases has no other structure of this formula, so none was compared.", "r²SCAN puts the magnetic metals Cr, Fe and Co too low in energy beside many of their compounds, so one that has been made can seem unstable, most of all where that element is among its competing phases. In our tests, the formation energies of CoSb, Co₂P, Zr₂Co, HfCo₂, FeGe, FeSi and Cr₃Si lay about 0.1 to 0.2 eV per atom above measured ones, but those of Pt's alloys with Cr or Fe (CrPt₃, FePt, FePt₃ and Fe₃Pt) lay about as far below.", "r²SCAN can give a metal moments that are too large, or that the real one lacks, and can choose the wrong order.", "r²SCAN's large moments on Mn made several metals' volumes over 5% too large in our tests."], "caution": "Some of these results are doubtful; see the notes after them.", "values": {"formation_energy_eV_per_atom": -0.111, "energy_above_hull_meV_per_atom": 4, "cohesive_energy_eV_per_atom": 3.51, "band_gap_eV": 0.0, "states_at_fermi_level_per_eV_per_atom": 0.4, "unenhanced_sommerfeld_coefficient_mJ_per_K2_per_mol_of_atoms": 0.95, "density_g_per_cm3": 7.17, "volume_Å3_per_atom": 13.32, "magnetic_order": "antiferromagnetic", "kind_of_order_is_decided_in_this_method": true, "net_moment_μB_per_formula_unit": 0.0, "dimensions_of_bonding": 3, "is_polar": false, "nearest_neighbours_Å": {"Mn–Mn": 2.54, "Mn–Fe": 2.55, "Mn–Ga": 2.61}, "neighbours": {"Mn1": "7 Mn at 2.54 to 3.05 Å, 3 Fe (2 at 2.56 and 1 at 2.88 Å) and 2 Ga at 2.62 Å", "Mn2": "2 Fe at 2.55 Å, 7 Mn at 2.60 to 3.05 Å and 3 Ga (2 at 2.61 and 1 at 2.89 Å)", "Fe": "10 Mn (4 at 2.55, 4 at 2.56 and 2 at 2.88 Å) and 2 Ga at 2.94 Å", "Ga": "10 Mn (4 at 2.61, 4 at 2.62 and 2 at 2.89 Å) and 2 Fe at 2.94 Å"}, "shortest_distances_of_other_pairs_Å": {"Fe–Fe": 3.16, "Ga–Ga": 3.16}, "lowest_mixture_of_other_formulas": [{"formula": "Mn3Ga", "space_group": "I4/mmm", "share_of_atoms": 0.667, "formation_energy_eV_per_atom": -0.172, "structure_is_from": "the Materials Project"}, {"formula": "Fe", "share_of_atoms": 0.167}, {"formula": "Mn", "share_of_atoms": 0.167}], "energy_above_that_mixture_meV_per_atom": 4}, "structure": {"cell": {"a": 9.092, "b": 3.158, "c": 5.88, "beta": 108.75}, "sites": [["Mn", "4i", 0.3341, 0, 0.1586], ["Mn", "4i", 0.3351, 0, 0.6772], ["Fe", "2a", 0, 0, 0], ["Ga", "2c", 0, 0, 0.5]], "relaxed_in": "r²SCAN", "before_relaxation": {"source": "a calculated one from the Alexandria database", "space_group": "C2/m", "cell": {"a": 8.095, "b": 3.625, "c": 5.128, "beta": 109.08}, "sites": [["Mn", "4i", 0.3272, 0, 0.1584], ["Mn", "4i", 0.3396, 0, 0.6804], ["Fe", "2a", 0, 0, 0], ["Ga", "2c", 0, 0, 0.5]]}}, "notes_on_the_results": {"notes": ["The crystal's relaxation moved far from the starting structure."]}, "run_times": {"relaxation_and_ground_state": ["The learned potential PET-OMat, first guess at the structure, which DFT may not use (6 atoms): 7 s on 4 vCPUs (Intel Xeon).", "r²SCAN single point, 46 runs (spin-polarised): from 8 s (6 atoms, 135 k-points) to 79 s (6 atoms, 675 k-points, light settings) on 4 vCPUs, summing to 24 min.", "r²SCAN single point, 4 runs (spin-polarised, light settings): from 6 s (12 atoms, 375 k-points) to 11 s (12 atoms, 378 k-points) on 16 vCPUs (AMD EPYC), summing to 34 s.", "r²SCAN single point, 2 runs (12 atoms, spin-polarised): 3 s (288 k-points, light settings) and 3 s (540 k-points) on one H100 GPU.", "r²SCAN relaxation, 6 runs (spin-polarised): from 30 s (6 atoms, 480 k-points, 2 steps) to 82 s (12 atoms, 240 k-points, 7 steps) on 4 vCPUs, summing to 6.4 min.", "r²SCAN relaxation, 2 runs (12 atoms, 240 k-points, spin-polarised): 4 s (5 steps) and 7 s (11 steps) on one H100 GPU.", "r²SCAN relaxation, 3 runs (12 atoms, spin-polarised): from 75 s (540 k-points, 4 steps) to 99 s (240 k-points, 9 steps) on 16 vCPUs (Intel Xeon), summing to 4.4 min.", "r²SCAN single point with band energies (12 atoms, 540 k-points, bands at 374 k-points, spin-polarised): 76 s on 4 vCPUs (AMD EPYC 9R45).", "Together these used 3.4 vCPU-hours and 17 s of an H100."]}}